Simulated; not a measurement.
{"formula": "MgTi2O5", "space_group": "Cmcm", "property": "the elastic constants, and the bulk, shear and Young's moduli", "method": {"name": "small strains, starting from the crystal as relaxed in LDA", "program": "our DFT code", "run_in": "LDA", "as_run": ["Our DFT code strained the relaxed crystal, in LDA."], "in_general": "The cell is strained slightly along each independent direction, its atoms are relaxed, and the elastic constants are read from the stresses, in the ground state's own method and magnetic order. The moduli are Hill's means for a dense polycrystal at 0 K. They say how a perfect crystal gives at first, and nothing of when it yields or breaks. Our DFT code, VASP or ABINIT gives the forces and stresses, and our own scripts fit the constants to them. Outside our DFT code they also relax the atoms, and they correct VASP's stress for its cutoff.", "caveats": ["Real samples have Mg and Ti partly exchanged. This is the fully ordered structure."]}, "notes": ["Our DFT code strained the relaxed crystal, in LDA."], "values": {"bulk_modulus_in_GPa": 185, "shear_modulus_in_GPa": 78, "Young's_modulus_in_GPa": 205}, "structure": {"cell": {"a": 3.695, "b": 9.613, "c": 9.877}, "sites": [["Mg", "4c", 0, 0.1972, 0.25], ["Ti", "8f", 0, 0.1333, 0.5664], ["O", "4c", 0, 0.7835, 0.25], ["O", "8f", 0, 0.0467, 0.1136], ["O", "8f", 0, 0.3134, 0.062]], "relaxed_in": "LDA", "starting_structure": "a calculated one from the Materials Project"}, "notes_on_the_results": {"notes": ["Elastic constants in GPa (atoms relaxed under strains of about 1%, x along a and y in the plane of a and b): C₁₁ = 343, C₁₂ = 166, C₁₃ = 116, C₂₂ = 300, C₂₃ = 101, C₃₃ = 276, C₄₄ = 84.1, C₅₅ = 85.8, C₆₆ = 52.2.", "A polycrystal, by Hill's mean: bulk modulus 185 GPa, shear modulus 78.0 GPa, Young's modulus 205 GPa, Poisson's ratio 0.31."]}, "run_times": {"this_calculation": ["Our DFT code, LDA relaxation in a fixed cell for the elastic constants, 6 runs (16 atoms, 108 k-points): from 11 s (6 steps) to 31 s (7 steps) on 16 vCPUs, summing to 2.0 min.", "Our DFT code, LDA relaxation in a fixed cell for the elastic constants (16 atoms, 108 k-points, 3 steps): 41 s on 4 vCPUs (Intel Xeon).", "Together these used 36 vCPU-minutes."]}}